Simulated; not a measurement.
{"step": "N2H4* → 2 NH2*", "covered_by": "(CH3)3CN*, 3 in the cell, or 1.7 a nm²", "face": "Mo(110)", "about": "Part of a network of reactions for the thermal atomic layer deposition of Mo on itself. The slab was cut from the crystal at rev-vdW-DF2's lattice (a = 3.149 Å), and is 6.7 Å thick, with its lowest 50% of atoms held. In rev-vdW-DF2's tests of this slab with Cl, CO and an adatom, a finer k-mesh than the energies' moved an energy of adsorption by up to 0.03 eV (1.5%), a wider cell (where the site was the same) by 0.02 eV (0.8%), and more held layers by 0.02 eV (0.9%), where the percentages are of those energies' mean size. ", "method": "Plane-wave PAW DFT in our DFT code. rev-vdW-DF2 made the structures and vibrations, from starts that learned potentials proposed, and r²SCAN+rVV10, optB88-vdW and RPBE are single points on those structures. optB88-vdW is close kin to rev-vdW-DF2, so their agreement shows little. RPBE has no dispersion, so it binds large fragments too weakly, to the slab and to each other. A star marks what is adsorbed. Energies are electronic, with no zero-point energy unless they say so. PET-MAD ran with D3 dispersion. The slab is Mo100, with its lowest 50 atoms held, in a cell of 1.75 nm² by 25 Å, with a dipole correction. Its k-mesh is 2×2 shifted for structures and 3×3 for energies, which are extrapolated from a Gaussian smearing of 0.2 eV. Each energy had a search for lower electronic states. rev-vdW-DF2's also tested for a magnet, and the other methods have spin only where it found one. In a bond or a structure the slab's atoms are marked (s) and the layer's (l), and z is from the slab's highest atom under the layer alone. Atoms count as bonded within 1.22 times the sum of their covalent radii plus 0.1 Å, and hollows of different stacking aren't told apart. Wavenumbers are with the slab held still, so by the reduced mass the stretch of a bond to one of its atoms is too low, by up to about half where that atom is much the lighter. The layer is held still too, so the stretch of a heavy atom's bond to one of its light atoms can be several times too low. The layer's copies are spectators, and whatever the equation names is added to them. Every structure has that same count, which stay whole on the slab but are arranged anew, and its energy is taken against the layer alone, as its own search arranged it, which needn't be the lowest way. What is added can squeeze the spectators into the rest of a small cell, which can cost more than on a wide face at this coverage. Only a metal atom that is added, bare or in a complex, may bond to spectators, and not if one of its ligands is their like. Any other bond to one counts as another species, and so as another step. Whether such a layer would form, or last at a process's temperature, isn't tested here. Each reactant and product is at its lowest found, in a cell of its own with the whole layer.", "the_layer_alone_in_rev-vdW-DF2": {"copies_by_their_bonds": {"N to 3 Mo": 3}}, "search": "The learned potential PET-MAD began 18 scans and 40 guesses with the bonds half made, tried tops in 112 further arrangements of the spectators, and refined the lowest. DFT tried 3 of its lowest paths, and a lower one may exist. Moves between sites, of the spectators too, are taken to be faster than the step.", "known_errors": ["Against 15 barriers of small molecules on Ru, Rh, Ir and NiAl, derived from measurements (three are those of functionals that match molecular beams, one of them RPBE), the mean absolute error was 0.41 eV (46% of the mean size) in rev-vdW-DF2, 0.50 (55%) in r²SCAN+rVV10, 0.35 (39%) in optB88-vdW and 0.16 (18%) in RPBE. On average rev-vdW-DF2 put the 7 from the gas 0.56 eV (77%) too low, the 5 splittings on the surface 0.29 eV (31%) too low and the 3 recombinations 0.28 eV (22%) too high. In rev-vdW-DF2, 29 differences between them of over 0.2 eV (0.87 on average) were 58% off, and 86% had the right sign. So rev-vdW-DF2 missed our pass mark (0.2 eV and 25%, with differences under 50% off and 85% right in sign). RPBE met it. Trends between faces are barely tested. No measured case had a halogen, a precursor or a large ligand, or was on Mo or a silicide.", "That check is of clean faces. Among spectators only two values were checked, water's binding among O on Ru and CO's barrier to burning among O on Rh (with 0.44 of a layer, against the measured 0.5), and the mean absolute error was 0.18 eV (20% of the mean size) in rev-vdW-DF2, 0.33 (37%) in r²SCAN+rVV10, 0.18 (21%) in optB88-vdW and 0.27 (30%) in RPBE. These are too few for a pass.", "A lower arrangement may exist. A fragment that is no step's reactant has seldom had such a start.", "Of 161 random states and tops on covered faces, a search twice as long from another seed found one lower by over 0.1 eV for 29 (18%), by 1.12 eV at most, and only a higher one for 25. It found one for 1 of the 2 that had none.", "In 14 random cases with no spin in the narrower cells, VASP's r²SCAN+rVV10 gave the saddles' heights over their two ends within 0.008 eV of this program's on average (1.0% of their mean size), and 0.04 eV at worst."], "outcome": "The top is a saddle that was converged on DFT's forces, with a negative curvature along its mode. DFT relaxations from its two sides gave the structures before and after it. Those could stop at 0.05 eV/Å, so either may be a shelf and no true minimum.", "top_above_the_reactants_eV": {"covered": {"rev-vdW-DF2": 0.23, "r²SCAN+rVV10": 0.32, "optB88-vdW": 0.19, "RPBE": 0.22, "range": "0.13 eV, 54% of their mean size (0.13 eV without RPBE)"}, "clean": {"rev-vdW-DF2": 0.28, "r²SCAN+rVV10": 0.39, "optB88-vdW": 0.24, "RPBE": 0.27}}, "top_above_the_free_molecule_eV": {"covered": {"rev-vdW-DF2": -1.41, "r²SCAN+rVV10": -1.44, "optB88-vdW": -1.44, "RPBE": -0.57, "range": "0.87 eV, 72% of their mean size (0.03 eV without RPBE)", "signs": "agree"}, "clean": {"rev-vdW-DF2": -1.45, "r²SCAN+rVV10": -1.49, "optB88-vdW": -1.47, "RPBE": -0.64}}, "top_above_the_products_eV": {"covered": {"rev-vdW-DF2": 2.99, "r²SCAN+rVV10": 3.24, "optB88-vdW": 3.0, "RPBE": 2.93, "range": "0.31 eV, 10% of their mean size (0.25 eV without RPBE)"}, "clean": {"rev-vdW-DF2": 2.93, "r²SCAN+rVV10": 3.17, "optB88-vdW": 2.94, "RPBE": 2.84}}, "reaction_energy_eV": {"covered": {"rev-vdW-DF2": -2.76, "r²SCAN+rVV10": -2.92, "optB88-vdW": -2.81, "RPBE": -2.71, "range": "0.21 eV, 7% of their mean size (0.16 eV without RPBE)", "signs": "agree"}, "clean": {"rev-vdW-DF2": -2.65, "r²SCAN+rVV10": -2.78, "optB88-vdW": -2.7, "RPBE": -2.57}}, "rise_of_the_top_from_the_clean_face_eV": {"rev-vdW-DF2": 0.04, "r²SCAN+rVV10": 0.04, "optB88-vdW": 0.03, "RPBE": 0.07, "range": "0.04 eV, of values near zero (0.01 eV without RPBE)", "signs": "too near zero to tell"}, "rates": {"about": "By transition-state theory, at kT/h over the highest in free energy of the top and the two sides, with no tunnelling, diffusion or count of equivalent paths. Where two fragments meet, a constant is per site, and is to be multiplied by both coverages. The adsorbate's atoms vibrate harmonically on a rigid slab, with imaginary modes and those under 50 cm⁻¹ raised to that, which understates the entropy of what is loosely bound. They leave out the layer's own vibrations and the entropy of its arrangements.", "°C": [200, 300, 400], "forward": {"rev-vdW-DF2_zero_point_change_to_the_top_eV": -0.1, "rev-vdW-DF2_prefactor_over_the_top_at_300_°C_per_s": "1.4e+13", "log10_rate_constant_per_s": {"rev-vdW-DF2": [11.6, 12.0, 12.2], "r²SCAN+rVV10": [10.7, 11.2, 11.6], "optB88-vdW": [12.1, 12.4, 12.6], "RPBE": [11.8, 12.1, 12.3], "range": [1.4, 1.2, 1.0], "range_without_RPBE": [1.4, 1.2, 1.0]}}, "backward": {"rev-vdW-DF2_zero_point_change_to_the_top_eV": 0.0, "rev-vdW-DF2_prefactor_over_the_top_at_300_°C_per_s": "1.6e+13", "log10_rate_constant_per_s": {"rev-vdW-DF2": [-18.6, -13.1, -9.1], "r²SCAN+rVV10": [-21.3, -15.3, -11.0], "optB88-vdW": [-18.7, -13.1, -9.2], "RPBE": [-18.0, -12.5, -8.7], "range": [3.3, 2.8, 2.3], "range_without_RPBE": [2.7, 2.2, 1.9]}}, "from_the_gas": {"about": "Of an ideal gas that is trapped at every collision, and then either leaves or takes this step, on 15 sites a nm². It assumes a free way to where the path begins, which may be a ready hole in the layer, so the real chance may be orders of magnitude lower.", "collisions_per_site_and_s_at_10_Pa": [14000.0, 13000.0, 12000.0], "log10_chance_per_collision_if_the_way_in_is_free": {"rev-vdW-DF2": [0.0, 0.0, 0.0], "r²SCAN+rVV10": [0.0, 0.0, 0.0], "optB88-vdW": [0.0, 0.0, 0.0], "RPBE": [0.0, 0.0, -0.1], "range": [0.0, 0.0, 0.1], "range_without_RPBE": [0.0, 0.0, 0.0]}}}, "in_rev-vdW-DF2": {"apart": {"N2H4*": "N to 1 Mo (×2)", "NH2*": "N to 2 Mo"}, "along_the_path": {"before": {"eV_against_the_top_on_the_structures_mesh": -0.25, "parting_N1–N4_Å": 1.47, "bonded": "N to 1 Mo (×2)"}, "top": {"eV_against_the_top_on_the_structures_mesh": 0.0, "parting_N1–N4_Å": 1.77, "bonded": "N to 1 Mo (×2)"}, "after": {"eV_against_the_top_on_the_structures_mesh": -2.81, "parting_N1–N4_Å": 3.0, "bonded": "N to 2 Mo (×2)"}}, "at_the_top": {"bonds_to_the_slab_Å": {"N1–Mo(s)": [2.17], "N4–Mo(s)": [2.17]}, "own_bonds_Å": {"N1–H2": 1.03, "N1–H3": 1.03, "N1–N4": 1.77, "N4–H5": 1.03, "N4–H6": 1.03}, "bader_charge_e": -0.22, "bader_charges_e": {"N1": -0.84, "H2": 0.36, "H3": 0.37, "N4": -0.84, "H5": 0.37, "H6": 0.36}, "work_function_eV": {"the_layer_alone": 3.92, "with_it": 3.49}, "wavenumbers_cm-1": "555i 108 112 161 381 389 479 486 845 918 931 934 1425 1452 3283 3288 3398 3401", "to_the_nearest_spectators_Å": ["H2–H(l) 2.58", "H6–H(l) 3.79", "H2–H(l) 3.96"], "structure_Å": "N1 0.00 0.00 2.16; H2 -0.24 -0.82 2.73; H3 -0.23 0.86 2.67; N4 1.77 0.01 2.15; H5 2.02 -0.84 2.67; H6 2.03 0.84 2.71; Mo(s) -0.53 0.03 0.05; Mo(s) 2.29 -0.03 0.05; H(l) -2.57 -1.94 2.72; H(l) 1.39 4.57 2.86; H(l) -1.17 -4.67 2.89"}}, "notes": ["Some of the clean face's values are from a cell of another width."], "doubts": ["The barrier to getting through the layer from the gas has no estimate here, and may be what limits this step."], "run_times": ["a search for a fragment's layers with the learned potential PET-MAD (226 atoms): 4,236 s on 16 vCPUs (AMD EPYC).", "anneals by molecular dynamics, and relaxations with a learned potential, and not DFT (142 atoms): 165 s on one shared H100.", "relaxations with a learned potential, and not DFT (142 atoms): 2 s on one shared H100.", "rev-vdW-DF2 relaxation of a slab in our DFT code, 4 runs (142 atoms): 279 to 338 s each on 16 vCPUs (AMD EPYC).", "rev-vdW-DF2 single point on a slab in our DFT code, with a search for lower electronic states, 3 runs (142 to 148 atoms): 83 to 881 s each on 16 vCPUs (AMD EPYC).", "a search for a fragment's poses with the learned potential PET-MAD (106 atoms): 119 s on 16 vCPUs (AMD EPYC).", "a search for a step's saddles with the learned potential PET-MAD, 2 runs (106 to 148 atoms): 995 to 1,413 s each on 16 vCPUs (AMD EPYC, Intel Xeon).", "a search for a fragment's poses among spectators with the learned potential PET-MAD (148 atoms): 425 s on 16 vCPUs (AMD EPYC).", "rev-vdW-DF2 search for a saddle and its ends in our DFT code, with the learned potential PET-MAD choosing the steps (148 atoms): 2,994 s on 16 vCPUs (AMD EPYC).", "r²SCAN+rVV10 single point on a slab in our DFT code, with a search for lower electronic states, 2 runs (142 to 148 atoms): 296 to 324 s each on 16 vCPUs (AMD EPYC).", "optB88-vdW single point on a slab in our DFT code, with a search for lower electronic states, 2 runs (142 to 148 atoms): 107 to 355 s each on 16 vCPUs (AMD EPYC, Intel Xeon).", "RPBE single point on a slab in our DFT code, with a search for lower electronic states, 2 runs (142 to 148 atoms): 88 to 97 s each on 16 vCPUs (AMD EPYC).", "rev-vdW-DF2 force constants of an adsorbate by finite differences in our DFT code (148 atoms): 4,662 s on 16 vCPUs (Intel Xeon)."]}